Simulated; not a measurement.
{"formula": "Li4BeN2", "space_group": "R-3m", "property": "orbital make-up of the electronic states", "method": {"name": "r²SCAN, with Löwdin's projections of the states", "program": "our DFT code", "known_error": "In our tests on 61 crystals, our DFT code and VASP agreed within 0.05 eV on a centre and 1 point on a share nine times in ten, but another choice of orbitals often changes a share by 10 to 60% of itself, and typically moves a centre by 0.1 eV, or by 0.3 for an early metal's d and 0.7 for a metal's p."}, "notes": ["Our DFT code projects the states on free atoms' orbitals, made orthogonal by Löwdin's method, and our own script averages over energy, so counts and shares are approximate.", "A shell's centre is the mean energy of the middle 80% of its filled states, over all its element's atoms, and its marks are the means around their 10% and 90% points. Its count includes its share of the bonds, so a formally empty shell has one too.", "What a shell has below the lowest energy that is counted, as in the 2s bands of N, O and F, is left out, so its count can be short.", "Energies are from the valence-band top, and states are counted down to −12 eV. A shell may have gaps between its marks, so its centre is a mean and needn't be a level. Weight in a distant band can pull a mark far out, and the centre too.", "The shares of the highest filled and the lowest empty state are means over any states that are degenerate with them. Those within 0.3 eV can differ, since a flatter band nearby can outweigh that state.", "The remaining notes are on the crystal's structure and ground state.", "The gap in r²SCAN is typically 20 to 30% too narrow, by our tests."], "caution": "Some of these results are doubtful; see the notes after them.", "structure": {"cell": {"a": 3.591, "c": 17.372}, "sites": [["Li", "6c", 0, 0, 0.2042], ["Li", "6c", 0, 0, 0.4079], ["Be", "3a", 0, 0, 0], ["N", "6c", 0, 0, 0.0879]], "relaxed_in": "r²SCAN", "starting_structure": "a calculated one, made by putting other elements into a structure from the Materials Project or the Crystallography Open Database and relaxing it with the learned potential PET-OMat"}, "values": {"filled_shells": {"N 2p": {"electrons_per_atom": 4.7, "centre_eV": -1.76, "lower_mark_eV": -3.1, "upper_mark_eV": -0.6}}, "shares_within_0.3_eV_of_the_valence_band_top_percent": {"N 2p": 96, "the rest": 4}, "shares_within_0.3_eV_of_the_conduction_band_bottom_percent": {"N 2p": 17, "the rest": 83}, "shares_of_the_highest_filled_state_percent": {"N 2p": 97, "the rest": 3}, "shares_of_the_lowest_empty_state_percent": {"N 2p": 15, "the rest": 85}}, "ground_state": {"method": "r²SCAN", "program": "our DFT code", "energy_above_hull_meV_per_atom": 0, "magnetic_order": "none"}, "notes_on_the_results": {"notes": ["The rest of the states lies in shells that aren't named, such as most elements' outer s, or in no orbital, as between the atoms. At the conduction-band bottom it is so large that the named shells are a poor description. Most metals' empty p shells aren't projected on, so their neighbours' counts and shares take in part of that weight."]}, "run_times": {"this_property": ["Our DFT code, r²SCAN single point with density of states (7 atoms, 8×8×8 k-mesh, 18×18×18 k-mesh for the density of states): 5 s on 16 vCPUs (Intel Xeon)."]}}